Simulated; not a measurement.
{"formula": "Rb2ZrF6", "space_group": "P-3m1", "property": "refractive index and optical absorption", "method": {"name": "r²SCAN by independent particles, moved to HSE06's gap, without excitons, local fields, phonons or spin–orbit coupling", "program": "dft", "known_error": "In our tests on 54 crystals with direct gaps over 1.2 eV, it missed the refractive index measured below the gap by 3% on average, while Abbe numbers were about a quarter too high, and absorption near the edge was often only half the measured."}, "notes": ["The onsets rest on HSE06's gap, which is too narrow in such halides, and leave out excitons, which lower a real edge and so take back part of that error. In our tests on five, that gap lay from 1.5 eV under the measured edge of absorption to 0.3 above it.", "The remaining notes are on the crystal's structure and ground state.", "The gap of a halide in r²SCAN is typically 25 to 35% too narrow, by our tests."], "structure": {"cell": {"a": 6.124, "c": 4.766}, "sites": [["Rb", "2d", "1/3", "2/3", 0.3019], ["Zr", "1a", 0, 0, 0], ["F", "6i", 0.1592, 0.8408, 0.7691]], "relaxed_in": "r²SCAN", "starting_structure": "a measured one from the Crystallography Open Database"}, "values": {"refractive_index_at_long_wavelengths": 1.48, "electronic_permittivity": 2.18, "refractive_index_at_589_nm": 1.49, "refractive_index_at_589_nm_by_polarisation": {"across c": 1.49, "along c": 1.47}, "birefringence_at_long_wavelengths": 0.018, "birefringence_at_589_nm": 0.019, "abbe_number": 90, "onset_of_direct_absorption_at_1_per_μm_eV": 9.26, "onset_above_band_gap_eV": 0.12, "onset_of_direct_absorption_at_10_per_μm_eV": 9.34, "direct_absorption_at_589_nm_per_μm": 0, "efficiency_of_an_ideal_solar_cell_0.5_μm_thick_by_direct_absorption_percent": 0.0}, "ground_state": {"method": "r²SCAN", "program": "dft", "energy_above_hull_meV_per_atom": 0, "magnetic_order": "none"}, "notes_on_the_results": {"notes": ["Every transition is moved up by 1.52 eV, which makes the least direct gap 9.14 eV, as in HSE06. That is also its band gap.", "The transition across r²SCAN's least direct gap, at Γ, is forbidden or nearly so: its Kane energy 2|p|²/m is under 0.01 eV. The first transition at that point whose mean Kane energy is 1 eV or more lies 0.77 eV higher.", "The polarisations' onsets lie close together: their spread, from where one reaches 1 per μm to where all do, is 0.03 eV.", "Up to 16 eV, the mean ε₂, smoothed, has peaks of 3.4 at 10.1 eV, 3.8 at 13.1 eV and 1.9 at 14.9 eV."]}, "run_times": {"this_property": ["HSE06 single point with band energies (9 atoms, 36 k-points, bands at 3 k-points): 12 s on 16 vCPUs (AMD EPYC).", "r²SCAN single point with independent-particle optics, 2 runs (9 atoms, 150 k-points): 8 s (1 k-point for the optics, 31 empty bands) and 3.9 min (44 empty bands) on 4 vCPUs (AMD EPYC).", "Together these used 19 vCPU-minutes."]}}